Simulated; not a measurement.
{"formula": "Fe2MoSi", "space_group": "P4/mmm", "property": "altermagnetism and spin splitting", "method": {"name": "r²SCAN", "program": "dft", "known_error": "Its classing of a given order agreed with a second analysis for all 137 antiferromagnets in our tests, so it is as sure as the calculated order and structure."}, "notes": ["The remaining notes are on the crystal's structure and ground state.", "r²SCAN puts the magnetic metals Cr, Fe and Co too low in energy beside many of their compounds, so one that has been made can seem unstable, most of all where that element is among its competing phases.", "r²SCAN can give a metal moments that are too large, or that the real one lacks, and can choose the wrong order."], "structure": {"cell": {"a": 2.96, "c": 5.685}, "sites": [["Fe", "2g", 0, 0, 0.2694], ["Mo", "1c", 0.5, 0.5, 0], ["Si", "1d", 0.5, 0.5, 0.5]], "relaxed_in": "r²SCAN", "starting_structure": "a calculated one from the Alexandria database"}, "values": {"is_altermagnet": false, "largest_spin_moment_within_a_sphere_μB": 2.26}, "ground_state": {"method": "r²SCAN", "program": "dft", "energy_above_hull_meV_per_atom": 198, "magnetic_order": "antiferromagnetic"}, "notes_on_the_results": {"notes": ["In the calculated order, spins are parallel out to 2.62 Å, and opposed in all of the Fe–Fe pairs at 2.96 Å and in all at 3.06 Å. The real crystal's pattern can be another.", "It isn't an altermagnet, since a translation takes one spin's atoms to the other's, which makes the two spins' bands the same at every k-point. None of the orders that were searched is one."]}}